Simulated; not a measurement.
{"formula": "Sc3AgGa2", "space_group": "P4/mmm", "property": "plasma frequency and Fermi velocity", "method": {"name": "r²SCAN", "program": "The DFT code and BoltzTraP2 26.3.1", "known_error": "In our tests on 28 metals, its plasma frequencies missed the measured ones by 13% in the median and were mostly too high, most of all in the magnets Fe and FeSn, at 1.7 and 2.6 times the measured."}, "notes": ["BoltzTraP2 interpolated the bands from 1125 irreducible k-points. The sums over the Fermi surface are at 300 K, without spin–orbit coupling. The plasma frequency is Drude's, unscreened. All electrons are taken to have one mean free path λ, which isn't calculated. Correlations that make electrons heavier are left out."], "caution": "The crystal's structure or ground state is in some doubt; see the notes after the results.", "structure": {"cell": {"a": 3.346, "c": 10.238}, "sites": [["Sc", "1a", 0, 0, 0], ["Sc", "2g", 0, 0, 0.3272], ["Ag", "1d", 0.5, 0.5, 0.5], ["Ga", "2h", 0.5, 0.5, 0.1666]], "relaxed_in": "r²SCAN", "starting_structure": "a calculated one from the Alexandria database"}, "values": {"plasma_frequency_eV": 2.84, "rms_fermi_velocity_1e5_m_per_s": 2.87, "resistivity_times_mean_free_path_1e-16_ohm_m2": 19.9, "lowest_plasma_frequency_eV": 2.58, "highest_plasma_frequency_eV": 2.96, "resistivity_times_mean_free_path_along_best_axis_1e-16_ohm_m2": 18.5, "resistivity_times_mean_free_path_along_worst_axis_1e-16_ohm_m2": 23.8}, "ground_state": {"method": "r²SCAN", "program": "dft", "energy_above_hull_meV_per_atom": 46, "magnetic_order": "none"}, "notes_on_the_results": {"notes": ["The plasma frequency is 2.96 eV in the ab plane and 2.58 along c, with a root mean square of 2.84. On their own k-mesh, these sums have 0.71 states per eV and atom at the Fermi level.", "The resistivity times λ is 18.5 × 10⁻¹⁶ Ω m² in the ab plane and 23.8 along c, with a harmonic mean of 19.9.", "The remaining notes are on the crystal's structure and ground state.", "Another structure of this formula, one from Alexandria in space group P-3m1, lies 17 meV per atom below the crystal."]}, "run_times": {"this_property": ["r²SCAN single point with band energies, 2 runs (6 atoms, 392 k-points): 12 s (bands at 72 k-points) and 17 s (bands at 180 k-points) on 4 vCPUs (AMD EPYC).", "r²SCAN single point with band energies, 5 runs (6 atoms, 392 k-points): from 9 s (bands at 320 k-points) to 12 s (bands at 424 k-points) on 16 vCPUs (AMD EPYC), summing to 52 s.", "BoltzTraP2, band interpolation and Boltzmann transport, 4 runs (6 atoms, 6 bands): from 4 s (72 irreducible k-points) to 10 s (1,125 irreducible k-points) on 4 vCPUs (AMD EPYC), summing to 25 s.", "Together these used 17 vCPU-minutes."]}}